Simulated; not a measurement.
{"formula": "C17H23NO4", "space_group": "P1", "property": "relaxed structure and formation energy", "method": {"name": "r²SCAN+rVV10", "program": "dft", "known_error": "On molecular and organic crystals with hydrogen in our tests, none with a Hubbard U, it put 14 formation energies 0.1 eV per atom below their measured enthalpies, and made volumes 5% too small, on average. Its competing phases and elements may have used any of our builds. Put on one zero, their energies agreed within 0.13 meV per atom in nine of ten, but about one magnetic run in fifty ended in another state."}, "notes": ["The hull is built from a list of measured and predicted phases of these elements, in the same method. Most of those were relaxed by a learned potential and then loosely by DFT, which in a few left the potential's cell as it was.", "The formation energy leaves out zero-point energy, which matters with so much hydrogen.", "The cohesive energy is relative to free atoms, and not to free molecules.", "An organic compound can lie far above the hull and still keep, since its bonds change only over high barriers.", "The groups are judged by their atoms' distances, and leave out bonds to metals.", "A label such as C1 counts that element's sites, in the structure's order.", "The formation energy is relative to graphite, H₂ molecules, O₂ molecules and N₂ molecules.", "Our list of phases has no other structure of this formula, so none was compared.", "In a crystal of molecules, the gap in r²SCAN+rVV10 was typically 35 to 45% narrower than by G₀W₀ in our tests."], "values": {"formation_energy_eV_per_atom": -0.2, "energy_above_hull_meV_per_atom": 204, "cohesive_energy_eV_per_atom": 4.67, "band_gap_eV": 4.14, "gap_is_direct": false, "least_direct_gap_eV": 4.18, "density_g_per_cm3": 1.42, "volume_Å3_per_atom": 7.93, "magnetic_order": "none", "covalent_groups_of_non_metals_per_formula_unit": {"C17H23NO4": 1}, "dimensions_of_bonding": 0, "is_polar": true, "nearest_neighbours_Å": {"H–O": 0.98, "C–H": 1.08, "C–C": 1.39, "C–O": 1.4, "O–N": 1.45}, "neighbours": {"C1 and C17": "2 H at 1.09 Å (108 to 109° apart), 1 O at 1.44 Å and 1 C at 1.51 to 1.52 Å (O–C–C 105 to 112°)", "C2": "1 O at 1.44 Å and 3 C (1 at 1.52 and 2 at 1.54 Å)", "C3, C4 and C6": "2 H at 1.09 to 1.10 Å (107 to 108° apart) and 2 C at 1.51 to 1.52 Å (C–C–C 109 to 114°)", "C5": "1 H at 1.09 Å, 1 N at 1.46 Å and 2 C at 1.53 and 1.56 Å", "C7": "2 H at 1.10 Å (106° apart), 1 N at 1.46 Å and 1 C at 1.51 Å (N–C–C 114°)", "C8 and C15": "1 H at 1.09 to 1.10 Å, 1 O at 1.40 to 1.42 Å and 2 C at 1.53 to 1.54 Å", "C9, C11, C12, C13 and C14": "1 H at 1.08 Å and 2 C at 1.39 to 1.40 Å (C–C–C 119 to 121°)", "C10": "3 C (1 at 1.39, 1 at 1.40 and 1 at 1.51 Å)", "C16": "1 H at 1.09 Å and 3 C (1 at 1.52, 1 at 1.54 and 1 at 1.56 Å)", "H1, H2, H3, H4, H5, H6, H7, H8, H9, H10, H11, H12, H15, H16, H17, H18, H19, H20, H21, H22 and H23": "1 C at 1.08 to 1.10 Å", "H13 and H14": "1 O at 0.98 Å, facing 1 O at 1.78 to 1.82 Å (O–H···O 170 to 173°)", "O1": "1 C at 1.44 Å and 1 N at 1.45 Å (C–O–N 107°)", "O2 and O3": "1 H at 0.98 Å and 1 C at 1.40 to 1.42 Å", "O4": "2 C at 1.44 Å (116° apart)", "N": "1 O at 1.45 Å and 2 C at 1.46 Å"}, "lowest_mixture_of_other_formulas": [{"formula": "CH4", "space_group": "I-43m", "share_of_atoms": 0.333, "formation_energy_eV_per_atom": -0.258, "structure_is_from": "the Materials Project"}, {"formula": "C", "share_of_atoms": 0.311}, {"formula": "H2O", "space_group": "R-3", "share_of_atoms": 0.2, "formation_energy_eV_per_atom": -1.067, "structure_is_from": "the Materials Project"}, {"formula": "NH3·H2O", "space_group": "Pbca", "share_of_atoms": 0.156, "formation_energy_eV_per_atom": -0.675}], "energy_above_that_mixture_meV_per_atom": 204}, "measured": ["Measured at an unlisted temperature: a = 5.502 Å, b = 6.094 Å, c = 12.278 Å, α = 95.19°, β = 91.88° and γ = 108.79° (Journal of Organic Chemistry, 2006; COD 4021836). The relaxed volume is 7.8% smaller. In the measured cell, the relaxed fractional coordinates put every atom but H within 0.09 Å of its measured place, and every H within 0.28 Å. A measured place of H is often rough, above all where it was found with X-rays, which hardly see H and put it too near the atom that it is bonded to.", "Measured: volume 8.61 Å³/atom (293 K, diffraction)."], "structure": {"cell": {"a": 5.377, "b": 5.881, "c": 12.021, "alpha": 95.64, "beta": 92.76, "gamma": 108.74}, "sites": [["C", "1a", 0, 0, 0], ["C", "1a", -0.0053, 0.7112, 0.8389], ["C", "1a", 0.0234, 0.8265, 0.0817], ["C", "1a", 0.0419, 0.5415, 0.9185], ["C", "1a", 0.1045, 0.9471, 0.6846], ["C", "1a", 0.1767, 0.6692, 0.0325], ["C", "1a", 0.1958, 0.1434, 0.5162], ["C", "1a", 0.2292, 0.844, 0.7754], ["C", "1a", 0.3296, 0.3598, 0.3494], ["C", "1a", 0.342, 0.1753, 0.4121], ["C", "1a", 0.482, 0.4133, 0.2594], ["C", "1a", 0.5015, 0.0391, 0.3795], ["C", "1a", 0.646, 0.2807, 0.2291], ["C", "1a", 0.6527, 0.0915, 0.2886], ["C", "1a", 0.8038, 0.5694, 0.7369], ["C", "1a", 0.8316, 0.7495, 0.6503], ["C", "1a", 0.8669, 0.6507, 0.5324], ["H", "1a", -0.0169, 0.1005, 0.494], ["H", "1a", 0.0902, 0.1224, 0.7164], ["H", "1a", 0.1208, 0.93, 0.1616], ["H", "1a", 0.1553, 0.438, 0.8774], ["H", "1a", 0.1948, 0.1268, 0.9896], ["H", "1a", 0.1857, 0.5349, 0.0878], ["H", "1a", 0.2079, 0.4685, 0.3743], ["H", "1a", 0.2599, 0.3166, 0.5702], ["H", "1a", 0.2989, 0.7045, 0.7342], ["H", "1a", 0.3801, 0.7815, 0.0243], ["H", "1a", 0.477, 0.5631, 0.2147], ["H", "1a", 0.5091, 0.8936, 0.4265], ["H", "1a", 0.5217, 0.312, 0.79], ["H", "1a", 0.5869, 0.9554, 0.8522], ["H", "1a", 0.6691, 0.823, 0.6511], ["H", "1a", 0.7688, 0.3263, 0.1603], ["H", "1a", 0.7801, -0.013, 0.2661], ["H", "1a", 0.7706, 0.7173, 0.4669], ["H", "1a", 0.8004, 0.4537, 0.5173], ["H", "1a", 0.8253, 0.7124, 0.0971], ["H", "1a", 0.881, 0.426, 0.704], ["H", "1a", 0.8485, 0.4138, 0.9313], ["H", "1a", 0.8737, 0.1026, 0.0288], ["O", "1a", 0.1481, 0.7299, 0.5249], ["O", "1a", 0.446, 0.0241, 0.839], ["O", "1a", 0.5411, 0.4661, 0.7608], ["O", "1a", 0.8753, 0.8758, 0.8924], ["N", "1a", 0.2525, 0.971, 0.5848]], "relaxed_in": "r²SCAN+rVV10", "before_relaxation": {"source": "a measured one from the Crystallography Open Database", "space_group": "P1", "cell": {"a": 5.502, "b": 6.094, "c": 12.278, "alpha": 95.19, "beta": 91.88, "gamma": 108.79}, "sites": [["C", "1a", 0, 0, 0], ["C", "1a", 0.0015, 0.7186, 0.8435], ["C", "1a", 0.0216, 0.8311, 0.0813], ["C", "1a", 0.0479, 0.553, 0.9231], ["C", "1a", 0.1117, 0.9498, 0.6906], ["C", "1a", 0.1731, 0.6784, 0.0343], ["C", "1a", 0.2071, 0.1461, 0.5252], ["C", "1a", 0.2331, 0.848, 0.7796], ["C", "1a", 0.3363, 0.3575, 0.3598], ["C", "1a", 0.3521, 0.1791, 0.4213], ["C", "1a", 0.4791, 0.4059, 0.2684], ["C", "1a", 0.506, 0.0474, 0.3877], ["C", "1a", 0.6361, 0.2767, 0.2367], ["C", "1a", 0.649, 0.0968, 0.2965], ["C", "1a", 0.8165, 0.581, 0.7447], ["C", "1a", 0.8441, 0.759, 0.6597], ["C", "1a", 0.8749, 0.6649, 0.5428], ["H", "1a", 0.0241, 0.0982, 0.5053], ["H", "1a", 0.0929, 0.0989, 0.7184], ["H", "1a", 0.1078, 0.9179, 0.1497], ["H", "1a", 0.1574, 0.4721, 0.8902], ["H", "1a", 0.1703, 0.1057, 0.99], ["H", "1a", 0.1768, 0.5648, 0.0842], ["H", "1a", 0.23, 0.4438, 0.3802], ["H", "1a", 0.2539, 0.2947, 0.5702], ["H", "1a", 0.2999, 0.7315, 0.7431], ["H", "1a", 0.3489, 0.7743, 0.0259], ["H", "1a", 0.4692, 0.5254, 0.2283], ["H", "1a", 0.5134, 0.9254, 0.4266], ["H", "1a", 0.5385, 0.3562, 0.7941], ["H", "1a", 0.5612, 0.9719, 0.8519], ["H", "1a", 0.7044, 0.826, 0.6619], ["H", "1a", 0.7324, 0.3101, 0.1758], ["H", "1a", 0.7536, 0.0094, 0.2753], ["H", "1a", 0.7914, 0.73, 0.4895], ["H", "1a", 0.8012, 0.4963, 0.5323], ["H", "1a", 0.851, 0.7336, 0.0965], ["H", "1a", 0.8787, 0.4564, 0.7138], ["H", "1a", 0.8846, 0.437, 0.934], ["H", "1a", 0.8982, 0.0921, 0.0297], ["O", "1a", 0.1494, 0.7379, 0.5321], ["O", "1a", 0.4441, 0.0245, 0.8404], ["O", "1a", 0.5569, 0.4802, 0.7689], ["O", "1a", 0.8823, 0.8792, 0.895], ["N", "1a", 0.2586, 0.9716, 0.5911]]}}, "notes_on_the_results": {"notes": ["DFT reaches this structure both by itself and after a learned potential has taken the relaxation's first steps. No distortion of lower symmetry was looked for, except any that an order of spins or orbitals brings, so the crystal may be unstable against one.", "Its volume ends 8% smaller than in the measured structure from which it began. The calculation leaves out thermal and zero-point expansion.", "The strongest bonds, judged by their lengths, form separate C₁₇H₂₃O₄N groups, and the shortest contact between those is H–O at 1.78 Å. Between atoms other than H it is O–O at 2.75 Å.", "No moments survive from a start with parallel spins.", "The band gap is indirect, from the zone-boundary point k = (0.5, −0.5, 0.5) to the zone-boundary point k = (0.5, 0, −0.5). The least direct gap lies at the zone-boundary point k = (0.5, 0, 0). Here k is in the reciprocal axes of the conventional cell."]}, "run_times": {"relaxation_and_ground_state": ["The learned potential PET-MAD, first guess at the structure, which DFT may not use (45 atoms): 60 s on 4 vCPUs (AMD EPYC).", "r²SCAN+rVV10 single point, 2 runs (45 atoms, 24 k-points, spin-polarised): 9 to 14 s each on 16 vCPUs (AMD EPYC).", "r²SCAN+rVV10 relaxation, 3 runs (45 atoms): from 19 s (18 k-points, 11 steps) to 30 s (120 k-points, 2 steps) on 16 vCPUs (AMD EPYC), summing to 78 s.", "r²SCAN+rVV10 single point with band energies, 2 runs (45 atoms, 32 k-points): 23 s (bands at 73 k-points) and 31 s (bands at 134 k-points) on 16 vCPUs (AMD EPYC).", "Together these used 45 vCPU-minutes."]}}